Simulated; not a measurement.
{"formula": "Ba2Ag2AsP", "space_group": "P-6m2", "property": "lattice thermal conductivity", "of": {"temperature_K": 600}, "method": {"name": "the phonons' Boltzmann equation with three-phonon, four-phonon and isotope scattering, and wave-like tunnelling between branches, on forces from r²SCAN+rVV10", "program": "The DFT code, phono3py 4.13 and FourPhonon 1.3, with our own scripts for the force constants", "known_error": "In our test of r²SCAN near 300 K on 44 crystals that are bonded in three dimensions, it lay typically 13% above single crystals' measured values and 50% above polycrystals', and one in ten was off by a factor of 2."}, "notes": ["As and P are ordered here on sites with like surroundings, over which a real sample may mix them at random. The conductivity is the ordered model's. Scattering by disorder is left out, so the disordered alloy's may be several times lower, above all where it mixes unlike masses.", "The conductivity is a mean over directions, for the perfect lattice as it is at 0 K, whether or not that survives to this temperature.", "The force constants were fitted to the forces in 124 randomly displaced supercells, with Born charges found by perturbation theory with r²SCAN.", "The strongest bonds set the cubic forces' share, which says little of a loosely held atom.", "The carriers' medians are weighted by the heat that each mode carries, and that of the free path needn't be the product of the other two. These medians follow whichever modes still carry the heat, so more scattering can raise them.", "Branches are counted from the lowest at each wavevector.", "The phonons' mesh has 2,025 wavevectors, and a listed mode's share of the heat is that of all its equivalent wavevectors together. The modes nearest Γ also stand for the longer waves that the mesh misses, so their shares, and those of the lowest frequencies, depend on the mesh. The four-phonon rates are sampled at random, so the lifetime and share of a mode that is scattered mostly that way can be far off.", "Tunnelling between branches is in the conductivity, and is left out of the shares of the heat and of the medians.", "An element's sites are numbered in the order in which the structure lists them.", "Wavevectors q are in the reciprocal axes of the conventional cell."], "caution": "The crystal's structure or ground state is in some doubt; see the notes after the results.", "values": {"conductivity_W_per_m_K": 1.5, "conductivity_by_axis_W_per_m_K": {"a": 1.5, "b": 1.5, "c": 1.3}, "isotopically_pure_conductivity_W_per_m_K": 1.5, "conductivity_in_100_nm_grains_W_per_m_K": 1.2, "conductivity_by_axis_within_one_100_nm_grain_W_per_m_K": {"a": 1.3, "b": 1.3, "c": 1.1}, "frequency_below_which_heat_is_carried_in_100_nm_grains_cm-1": {"50%": 54, "90%": 98}, "percent_of_heat_by_the_lowest_three_branches_in_100_nm_grains": 61, "lattice_thermal_diffusivity_mm2_per_s": 0.95, "isochoric_heat_capacity_MJ_per_m3_K": 1.55, "heat_carriers": {"median_free_path_nm": 13, "median_speed_km_per_s": 2.0, "median_lifetime_ps": 5.6, "percent_of_heat_capacity_that_carries_half_the_heat": 1.7}, "frequency_below_which_heat_is_carried_cm-1": {"50%": 49, "90%": 93}, "percent_of_heat_by_frequency_cm-1": {"0 to 20": 12, "20 to 40": 25, "40 to 60": 27, "60 to 80": 19, "80 to 100": 8, "100 to 120": 4, "over 120": 4}, "percent_of_heat_by_branch": {"1": 20, "2": 19, "3": 27, "4": 7, "5": 9, "6": 4, "7 to 18": 15}, "modes_that_carry_the_most_heat": [{"branch": 3, "at": "q = (1/15, 0, 1/9)", "equivalent_wavevectors": 12, "frequency_cm-1": 28, "speed_km_per_s": 4.0, "lifetime_ps": 13, "percent_of_heat": 3.7}, {"branch": 3, "at": "q = (1/15, 0, 0)", "equivalent_wavevectors": 6, "frequency_cm-1": 24, "speed_km_per_s": 4.3, "lifetime_ps": 14, "percent_of_heat": 3.0}, {"branch": 3, "at": "q = (0, 0, 1/9)", "equivalent_wavevectors": 2, "frequency_cm-1": 14, "speed_km_per_s": 3.4, "lifetime_ps": 84, "percent_of_heat": 2.7}, {"branch": 1, "at": "q = (1/15, 0, 1/9)", "equivalent_wavevectors": 12, "frequency_cm-1": 15, "speed_km_per_s": 2.1, "lifetime_ps": 32, "percent_of_heat": 2.6}, {"branch": 2, "at": "q = (1/15, 0, 0)", "equivalent_wavevectors": 6, "frequency_cm-1": 14, "speed_km_per_s": 2.4, "lifetime_ps": 36, "percent_of_heat": 2.3}, {"branch": 3, "at": "q = (1/15, 0, 2/9)", "equivalent_wavevectors": 12, "frequency_cm-1": 37, "speed_km_per_s": 3.6, "lifetime_ps": 10, "percent_of_heat": 1.9}, {"branch": 3, "at": "q = (1/15, 1/15, 1/9)", "equivalent_wavevectors": 12, "frequency_cm-1": 44, "speed_km_per_s": 3.9, "lifetime_ps": 8.4, "percent_of_heat": 1.9}, {"branch": 2, "at": "q = (1/15, 0, 1/9)", "equivalent_wavevectors": 12, "frequency_cm-1": 17, "speed_km_per_s": 2.3, "lifetime_ps": 18, "percent_of_heat": 1.7}], "heat_capacity_weighted_anharmonic_linewidth_percent_of_frequency": 3.7, "cubic_forces_at_classical_thermal_displacements_percent_of_harmonic": 29, "four_phonon_percent_of_heat_carrying_phonons_scattering": 18, "tunnelling_percent_of_conductivity": 9}, "structure": {"cell": {"a": 4.548, "c": 8.881}, "sites": [["Ba", "2g", 0, 0, 0.2468], ["Ag", "1c", "1/3", "2/3", 0], ["Ag", "1f", "2/3", "1/3", 0.5], ["As", "1d", "1/3", "2/3", 0.5], ["P", "1e", "2/3", "1/3", 0]], "relaxed_in": "r²SCAN+rVV10", "starting_structure": "a calculated one from the Open Quantum Materials Database"}, "ground_state": {"method": "r²SCAN+rVV10", "program": "dft", "energy_above_hull_meV_per_atom": 4, "magnetic_order": "none"}, "notes_on_the_results": {"notes": ["The conductivity would be 26% higher without four-phonon scattering, and 1% lower in the relaxation-time approximation.", "Our own correction for the longest sound waves, which phono3py's mesh samples poorly, gives 7% of the conductivity.", "The grains' walls are taken to scatter every phonon. The conductivity in grains includes 0.13 W/(m K) of tunnelling, which was calculated again with the walls' scattering added to the modes' widths. The values by axis within one grain include tunnelling.", "Tunnelling isn't calculated again for the mean values without four-phonon scattering and with one isotope of each element, but is held at 0.13 W/(m K).", "By the fitted force constants, the lowest optical mode at Γ is 71 cm⁻¹, moving the atoms mostly perpendicular to c, with 51% of its kinetic energy on Ba and 39% on Ag (21% on Ag1 and 18% on Ag2); and the lowest mode of the waves that double the cell, at A, is 39 cm⁻¹, moving the atoms mostly perpendicular to c, with 44% of its kinetic energy on Ba, 35% on Ag (35% on Ag2) and 21% on As. Under 40 cm⁻¹ the fit can be off by tens of cm⁻¹, and can hide a weak instability. A mode can be low because its atoms are heavy, so these shares needn't show which atom is held most loosely.", "A separate calculation of its harmonic spectrum, by frozen waves, found no imaginary mode at its own wavevectors.", "The remaining notes are on the crystal's structure and ground state.", "In r²SCAN+rVV10, a gap as narrow as this crystal's is often half the real one, or less."]}, "run_times": {"this_property": ["Drawing of randomly displaced supercells: 1 s on 4 vCPUs (AMD EPYC).", "r²SCAN+rVV10 single point, 128 runs: from 7 s (18 atoms, 36 k-points) to 39 s (30 atoms, 36 k-points) on 16 vCPUs, summing to 37 min.", "r²SCAN DFPT permittivity and Born charges with their ground state (6 atoms, 320 k-points, further k-points of its own for the field's response): 43 s on 16 vCPUs (AMD EPYC).", "phono3py and FourPhonon, phonon Boltzmann transport with three-phonon scattering and randomly sampled four-phonon processes, after a fit of force constants to given forces (6 atoms, 2,025 three-phonon q-points): 2.5 min on 16 vCPUs (AMD EPYC).", "Together these used 11 vCPU-hours."]}}